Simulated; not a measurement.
{"formula": "Cs5AgI4", "space_group": "I4/mmm", "property": "orbital make-up of the electronic states", "method": {"name": "r²SCAN+rVV10, with Löwdin's projections of the states", "program": "our DFT code", "known_error": "In our tests on 61 crystals, our DFT code and VASP agreed within 0.05 eV on a centre and 1 point on a share nine times in ten, but another choice of orbitals often changes a share by 10 to 60% of itself, and typically moves a centre by 0.1 eV, or by 0.3 for an early metal's d and 0.7 for a metal's p."}, "notes": ["Our DFT code projects the states on free atoms' orbitals, made orthogonal by Löwdin's method, and our own script averages over energy, so counts and shares are approximate.", "A shell's centre is the mean energy of the middle 80% of its filled states, over all its element's atoms, and its marks are the means around their 10% and 90% points. Its count includes its share of the bonds, so a formally empty shell has one too.", "Energies are from the valence-band top, and states are counted down to −12 eV, or −17 for Cs 5p and I 5p. A shell may have gaps between its marks, so its centre is a mean and needn't be a level. Weight in a distant band can pull a mark far out, and the centre too.", "The shares of the highest filled and the lowest empty state are means over any states that are degenerate with them. Those within 0.3 eV can differ, since a flatter band nearby can outweigh that state.", "The empty d shell of Cs isn't projected on, so the other atoms' shares take in part of that weight.", "These states are calculated without spin–orbit coupling, which would split Cs 5p and I 5p.", "The remaining notes are on the crystal's structure and ground state.", "r²SCAN+rVV10 puts Cu's and Ag's filled d levels too high, so such a compound's gap is typically 1 to 2 eV too narrow, and can close."], "caution": "Some of these results are doubtful; see the notes after them.", "structure": {"cell": {"a": 5.408, "c": 38.193}, "sites": [["Cs", "2a", 0, 0, 0], ["Cs", "4e", 0, 0, 0.2001], ["Cs", "4e", 0, 0, 0.4013], ["Ag", "2b", 0, 0, 0.5], ["I", "4e", 0, 0, 0.0999], ["I", "4e", 0, 0, 0.3007]], "relaxed_in": "r²SCAN+rVV10", "starting_structure": "a calculated one from the Alexandria database"}, "values": {"filled_shells": {"Cs 5p": {"electrons_per_atom": 6.0, "centre_eV": -8.76, "lower_mark_eV": -8.9, "upper_mark_eV": -8.7}, "Ag 4d": {"electrons_per_atom": 10.0, "centre_eV": -2.84, "lower_mark_eV": -2.9, "upper_mark_eV": -2.8}, "I 5p": {"electrons_per_atom": 5.8, "centre_eV": -2.26, "lower_mark_eV": -2.6, "upper_mark_eV": -2.1}}, "shares_within_0.3_eV_of_the_valence_band_top_percent": {"I 5p": 2, "the rest": 98}, "shares_within_0.3_eV_of_the_conduction_band_bottom_percent": {"I 5p": 3, "the rest": 97}, "shares_of_the_highest_filled_state_percent": {"I 5p": 2, "the rest": 98}, "shares_of_the_lowest_empty_state_percent": {"I 5p": 3, "the rest": 97}}, "ground_state": {"method": "r²SCAN+rVV10", "program": "our DFT code", "energy_above_hull_meV_per_atom": 83, "magnetic_order": "none"}, "notes_on_the_results": {"notes": ["The highest energy at which Cs 5p holds most of the states is −8.63 eV, and the next band begins 5.70 eV above that.", "The rest of the states lies in shells that aren't named, such as most elements' outer s, or in no orbital, as between the atoms. At the valence-band top and conduction-band bottom it is so large that the named shells are a poor description. Most metals' empty p shells aren't projected on, so their neighbours' counts and shares take in part of that weight."]}, "run_times": {"this_property": ["Our DFT code, r²SCAN+rVV10 single point with density of states (10 atoms, 5×5×5 k-mesh, 11×11×11 k-mesh for the density of states): 71 s on 16 vCPUs (Intel Xeon)."]}}